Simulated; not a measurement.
{"material": "amorphous SiO₂/largely crystalline HfO₂ with an oxide layer of 50% Al and 50% La", "family": "dipole layers between amorphous silica and largely crystalline hafnia", "design": {"dopant": "Al", "codopant": "La", "share": 50}, "added_cations_1e14_per_cm2": {"Al": 3.63, "La": 3.63}, "method": "Learned potentials made this structure. NEP89 quenched the two films, and PET-MAD relaxed them, and then, with every mass set to 25 u, melted the middle of the stack at 5000 K, held it at 3200 K for 4.5 ps, cooled it to 1400 K in 9 ps and then to 100 K, and relaxed it. r²SCAN at 500 eV (PAW, Γ point, dipole correction) then relaxed it for up to 12 steps, towards 0.12 eV/Å. Atoms tagged 0 stayed where the potentials put them, and those tagged 2 moved as one body. The undoped stacks' and crystalline oxides' values were calculated beforehand in the DFT code, with the same PAW files. A threshold shift is the vacuum step of a blank, which is the same stack with a layer of HfO₂, less this stack's.", "check_against_measurements": "This method missed its check: for six elements, differences between mean shifts were 0.32 V off, where 0.25 was allowed and predicting no change gives 0.44. That supports a large change's direction, and not its size. The other quantities are unchecked. Measured with Al alone, in other stacks: +40 mV for each 10¹⁴/cm² (Suarez-Segovia et al., IEEE Electron Device Letters), and +0.12 V for 0.56 nm of its oxide (Zheng et al., IEEE Transactions on Electron Devices, 2022).", "limits": "There is no silicon channel, gate metal or fixed charge, and the layer was put at the interface by hand. The potentials have no explicit long-range electrostatics. PET-MAD's energies favour large dipoles more than r²SCAN's do, so it probably exaggerates differences between layers. The slab's free faces can set its gap. The melt's height is fixed by an assumed volume for each oxide, which the added thickness mostly repeats.", "note": "This is one small glass. Its step scatters from glass to glass by 0.6 to 1.2 V, depending on the layer, so only the mean of many is a prediction. A state's shares are as the DFT code divides it among the atoms, and another division would give other shares.", "zero_of_the_shifts": "The blank only adds HfO₂ to HfO₂, which should shift nothing, yet its vacuum step lies 0.26 ± 0.05 V from that of the stack with no layer, for an unknown cause. So the zero of these shifts is unsure by about that much, and those from the blank were mostly more negative than the measured ones.", "threshold_shift_of_all_cells_V": {"mean": -0.405, "standard_error": 0.08, "cells": 128, "mean_from_the_stack_with_no_layer": -0.14}, "r2SCAN": {"vacuum_step_hafnia_less_silica_eV": -2.381, "slab_gap_eV": 3.552, "highest_filled_state_shares": {"O": 0.95, "Si": 0.04, "Hf": 0.0, "La": 0.01, "Al": 0.0}, "lowest_empty_state_shares": {"O": 0.39, "Si": 0.0, "Hf": 0.61, "La": 0.0, "Al": 0.0}, "threshold_shift_V": 1.405, "largest_force_left_eV_per_angstrom": 0.055, "dopants": {"Al": {"effective_coordination_number": 3.87, "oxygen_bond_angstrom": 1.77, "share_of_its_oxygens_on_Si": 0.33, "share_of_its_oxygens_on_Hf": 0.53}, "La": {"effective_coordination_number": 6.04, "oxygen_bond_angstrom": 2.472, "share_of_its_oxygens_on_Si": 0.67, "share_of_its_oxygens_on_Hf": 0.22}}, "Si_O_Si_bridges": 42, "oxygens_on_one_Si": 12, "O_O_bonds": 0}, "structure_from_the_learned_potentials": {"cell_angstrom": [10.5, 10.5, 29.0], "elements": "O O O O O O Si O Si Si Si O O O O O Si Si Si O O O O O O Si Si Si O O O Si O O O O Si O O O O Si O O O O Si Si O O Si Si O O Si O O O O O Si Si Si Si O O O Si O O O Si O O Hf O O Hf O Hf O O O Hf O Hf O O O O Hf O Hf Hf Hf Hf O O O O O O Hf O O O Hf O Hf O O O O Hf O O Hf Hf O O O Hf O O Hf O Hf O O O Hf Hf O O O Hf Hf O O O O Hf O O O O O O O O La La O O Al La La O Al Al O Al O O", "tags": "10111001101101000101001001100010000101111001000010001111001111100101010121112212222122111221211121121122211112112222121221122112211122122111222111111111111111111111", "positions_angstrom": [[7.798, 2.552, 9.96], [5.072, 6.774, 6.539], [7.626, 6.636, 10.601], [6.969, 0.258, 12.678], [0.625, 9.111, 12.669], [7.881, 7.636, 6.202], [1.552, 8.604, 6.544], [7.505, 0.063, 9.808], [4.551, 5.286, 9.705], [4.148, 9.952, 6.377], [8.05, 0.649, 13.892], [3.486, 4.955, 10.856], [2.979, 3.093, 6.446], [1.393, 4.747, 12.223], [3.766, 5.393, 8.269], [9.77, 1.144, 8.634], [4.413, 2.364, 6.678], [7.376, 9.971, 11.316], [8.202, 1.289, 9.037], [4.972, 6.279, 14.129], [1.189, 4.68, 8.028], [5.832, 3.13, 6.37], [4.04, 0.261, 12.893], [2.469, 7.542, 7.409], [9.342, 5.638, 5.481], [2.191, 5.851, 11.277], [4.103, 1.42, 11.777], [9.357, 4.074, 5.927], [6.7, 7.83, 8.393], [0.802, 9.751, 7.408], [1.462, 6.256, 9.888], [0.252, 5.694, 8.889], [4.373, 0.968, 5.829], [9.897, 6.681, 7.889], [2.63, 5.498, 5.946], [10.058, 7.582, 10.706], [3.447, 0.871, 8.831], [7.384, 3.929, 12.088], [0.548, 9.929, 10.063], [2.972, 2.52, 12.196], [9.356, 6.0, 12.65], [7.42, 2.819, 6.65], [1.883, 1.278, 8.648], [5.796, 4.265, 9.826], [0.444, 3.66, 5.839], [4.423, 2.023, 8.266], [1.805, 4.212, 6.571], [0.62, 0.262, 8.647], [8.289, 9.91, 14.869], [3.784, 10.035, 7.969], [9.432, 7.019, 6.348], [6.34, 7.835, 6.816], [7.348, 4.469, 15.45], [9.687, 5.151, 10.008], [6.456, 7.531, 9.98], [4.788, 5.079, 16.211], [8.34, 2.939, 5.241], [7.462, 1.465, 7.583], [5.035, 6.797, 10.073], [3.691, 0.639, 10.392], [2.148, 3.575, 13.104], [9.136, 6.291, 11.073], [3.773, 5.535, 14.967], [3.541, 6.37, 6.994], [8.438, 3.956, 7.326], [6.274, 8.786, 11.043], [2.795, 9.296, 5.672], [6.615, 3.257, 10.866], [5.598, 9.187, 6.252], [8.847, 9.492, 11.653], [0.24, 7.899, 5.805], [10.354, 9.064, 11.263], [7.758, 3.058, 21.74], [3.642, 6.68, 18.146], [2.338, 6.785, 19.66], [5.486, 2.193, 11.41], [7.757, 10.059, 21.741], [3.919, 1.304, 22.238], [8.508, 3.0, 17.638], [1.254, 6.553, 23.333], [7.801, 1.306, 23.698], [10.286, 6.555, 21.939], [10.285, 3.055, 21.941], [7.68, 2.962, 19.645], [2.548, 4.804, 23.709], [1.254, 3.053, 23.333], [2.235, 8.972, 14.801], [1.155, 8.443, 19.962], [9.008, 1.417, 20.048], [7.801, 4.805, 23.696], [6.508, 3.052, 23.327], [3.764, 8.291, 20.078], [9.171, 4.804, 22.225], [2.227, 2.912, 19.626], [4.589, 4.869, 18.235], [7.809, 9.93, 19.486], [0.108, 1.303, 23.753], [0.841, 6.215, 18.422], [0.237, 1.279, 16.287], [5.362, 1.302, 23.759], [3.464, 3.06, 18.078], [7.141, 9.1, 17.595], [1.254, 10.052, 23.333], [0.107, 4.804, 23.755], [2.508, 6.557, 21.752], [6.597, 1.088, 19.428], [9.949, 4.942, 17.561], [8.595, 4.78, 20.004], [4.945, 1.574, 18.414], [10.284, 10.053, 21.942], [4.251, 10.163, 18.323], [3.625, 1.381, 20.143], [5.032, 10.053, 21.946], [6.508, 6.552, 23.327], [2.548, 1.307, 23.71], [5.361, 8.302, 23.758], [5.207, 8.261, 18.188], [9.171, 1.304, 22.226], [1.332, 1.057, 19.181], [2.506, 3.058, 21.75], [7.759, 6.557, 21.74], [7.678, 6.687, 19.638], [4.566, 8.35, 16.306], [2.549, 8.306, 23.707], [3.92, 8.303, 22.236], [9.033, 8.233, 20.038], [10.389, 8.187, 18.214], [5.361, 4.803, 23.758], [7.8, 8.305, 23.695], [1.892, 8.813, 17.671], [2.542, 9.931, 19.525], [10.192, 1.505, 18.058], [0.107, 8.302, 23.755], [5.032, 3.053, 21.946], [5.837, 3.581, 19.215], [6.508, 10.052, 23.328], [9.172, 8.303, 22.225], [2.584, 6.521, 15.482], [9.512, 10.078, 18.298], [6.487, 8.41, 19.898], [5.032, 6.552, 21.944], [3.919, 4.803, 22.237], [2.506, 10.059, 21.751], [3.261, 4.827, 19.987], [6.106, 6.253, 18.464], [0.528, 3.439, 18.606], [0.959, 2.829, 13.852], [7.605, 1.958, 14.753], [9.904, 8.238, 16.227], [7.29, 7.281, 15.419], [0.891, 0.506, 14.249], [0.414, 7.136, 14.249], [2.511, 7.066, 12.29], [5.817, 2.184, 16.825], [2.828, 8.189, 16.266], [9.08, 3.734, 13.592], [4.021, 8.542, 13.269], [9.407, 1.231, 13.225], [7.227, 2.885, 16.163], [8.097, 8.645, 16.059], [8.882, 6.606, 18.028], [6.347, 5.89, 15.277], [10.263, 5.113, 15.698], [3.153, 4.286, 14.178]]}, "structure_after_r2SCAN": {"cell_angstrom": [10.5, 10.5, 29.0], "elements": "O O O O O O Si O Si Si Si O O O O O Si Si Si O O O O O O Si Si Si O O O Si O O O O Si O O O O Si O O O O Si Si O O Si Si O O Si O O O O O Si Si Si Si O O O Si O O O Si O O Hf O O Hf O Hf O O O Hf O Hf O O O O Hf O Hf Hf Hf Hf O O O O O O Hf O O O Hf O Hf O O O O Hf O O Hf Hf O O O Hf O O Hf O Hf O O O Hf Hf O O O Hf Hf O O O O Hf O O O O O O O O La La O O Al La La O Al Al O Al O O", "tags": "10111001101101000101001001100010000101111001000010001111001111100101010121112212222122111221211121121122211112112222121221122112211122122111222111111111111111111111", "positions_angstrom": [[7.745, 2.472, 10.022], [5.072, 6.774, 6.539], [7.54, 6.594, 10.572], [7.016, 0.389, 12.429], [0.594, 8.982, 12.482], [7.881, 7.636, 6.202], [1.552, 8.604, 6.544], [7.562, -0.038, 9.68], [4.561, 5.247, 9.674], [4.148, 9.952, 6.377], [8.235, 0.694, 13.536], [3.484, 4.869, 10.802], [2.979, 3.093, 6.446], [1.395, 4.784, 12.165], [3.766, 5.393, 8.269], [9.77, 1.144, 8.634], [4.413, 2.364, 6.678], [7.362, 9.927, 11.183], [8.202, 1.289, 9.037], [5.119, 6.148, 13.612], [1.189, 4.68, 8.028], [5.832, 3.13, 6.37], [3.922, 0.342, 12.912], [2.469, 7.542, 7.409], [9.342, 5.638, 5.481], [2.251, 5.851, 11.2], [4.049, 1.413, 11.708], [9.357, 4.074, 5.927], [6.7, 7.83, 8.393], [0.802, 9.751, 7.408], [1.457, 6.271, 9.87], [0.252, 5.694, 8.889], [4.373, 0.968, 5.829], [9.897, 6.681, 7.889], [2.63, 5.498, 5.946], [9.954, 7.571, 10.431], [3.447, 0.871, 8.831], [7.346, 4.007, 12.035], [0.522, 9.93, 10.04], [2.74, 2.39, 11.869], [9.383, 6.049, 12.49], [7.42, 2.819, 6.65], [1.883, 1.278, 8.648], [5.813, 4.244, 9.75], [0.444, 3.66, 5.839], [4.423, 2.023, 8.266], [1.805, 4.212, 6.571], [0.62, 0.262, 8.647], [8.31, 9.991, 14.56], [3.784, 10.035, 7.969], [9.432, 7.019, 6.348], [6.34, 7.835, 6.816], [7.541, 4.524, 15.158], [9.662, 5.099, 9.955], [6.394, 7.511, 9.951], [4.969, 5.015, 15.732], [8.34, 2.939, 5.241], [7.462, 1.465, 7.583], [4.985, 6.771, 10.058], [3.784, 0.537, 10.357], [2.174, 3.516, 12.885], [9.076, 6.29, 10.935], [3.955, 5.393, 14.473], [3.541, 6.37, 6.994], [8.438, 3.956, 7.326], [6.197, 8.788, 10.99], [2.795, 9.296, 5.672], [6.57, 3.272, 10.866], [5.598, 9.187, 6.252], [8.764, 9.323, 11.608], [0.24, 7.899, 5.805], [10.268, 8.991, 11.119], [7.763, 3.072, 21.179], [3.602, 6.714, 17.492], [2.327, 6.846, 19.082], [5.376, 2.296, 11.442], [7.762, 10.073, 21.18], [3.924, 1.318, 21.677], [8.563, 2.94, 17.154], [1.259, 6.567, 22.772], [7.806, 1.32, 23.137], [10.291, 6.569, 21.378], [10.29, 3.069, 21.38], [7.687, 2.937, 19.102], [2.554, 4.818, 23.148], [1.259, 3.067, 22.772], [2.315, 8.818, 14.549], [1.151, 8.468, 19.525], [9.0, 1.401, 19.532], [7.806, 4.82, 23.135], [6.513, 3.067, 22.766], [3.801, 8.298, 19.521], [9.176, 4.818, 21.664], [2.258, 2.918, 19.06], [4.595, 4.882, 17.712], [7.822, 9.964, 18.963], [0.113, 1.318, 23.192], [0.785, 6.194, 17.983], [0.49, 1.086, 15.87], [5.367, 1.317, 23.198], [3.484, 3.065, 17.506], [7.156, 9.083, 17.1], [1.259, 10.067, 22.772], [0.112, 4.819, 23.194], [2.513, 6.571, 21.191], [6.589, 1.095, 18.869], [9.906, 4.905, 17.12], [8.603, 4.778, 19.438], [4.952, 1.567, 17.809], [10.289, 10.068, 21.381], [4.231, 10.165, 17.739], [3.659, 1.394, 19.584], [5.037, 10.068, 21.385], [6.513, 6.567, 22.766], [2.554, 1.321, 23.149], [5.366, 8.317, 23.197], [5.257, 8.303, 17.675], [9.176, 1.318, 21.665], [1.341, 1.056, 18.703], [2.511, 3.072, 21.189], [7.764, 6.572, 21.179], [7.667, 6.701, 19.102], [4.659, 8.303, 15.755], [2.554, 8.32, 23.146], [3.926, 8.318, 21.675], [9.031, 8.236, 19.509], [10.364, 8.171, 17.742], [5.366, 4.818, 23.197], [7.805, 8.319, 23.134], [1.94, 8.633, 17.294], [2.544, 9.937, 18.998], [10.246, 1.466, 17.516], [0.112, 8.317, 23.194], [5.037, 3.068, 21.385], [5.87, 3.577, 18.602], [6.513, 10.067, 22.767], [9.177, 8.318, 21.664], [2.747, 6.322, 15.017], [9.514, 10.076, 17.793], [6.498, 8.448, 19.39], [5.038, 6.567, 21.383], [3.924, 4.817, 21.676], [2.511, 10.074, 21.19], [3.278, 4.865, 19.421], [6.04, 6.289, 18.03], [0.557, 3.418, 18.084], [1.053, 2.832, 13.76], [7.886, 2.05, 14.361], [9.915, 8.215, 15.792], [7.269, 7.346, 14.872], [1.212, 0.436, 13.796], [0.58, 7.072, 13.915], [2.638, 7.057, 12.177], [5.89, 2.097, 16.238], [2.942, 7.908, 15.954], [9.307, 3.727, 13.255], [4.258, 8.528, 13.195], [9.604, 1.158, 12.817], [7.303, 2.903, 15.717], [8.135, 8.63, 15.584], [8.842, 6.611, 17.504], [6.508, 5.855, 14.752], [10.357, 5.061, 15.309], [3.418, 4.067, 13.768]]}, "run_times": ["melt and quench of 2 cells with the learned potential PET-MAD, 64 runs (164 atoms): 2,289 to 4,539 s each on 4 vCPUs (AMD EPYC, Intel Xeon).", "r²SCAN relaxation, 128 runs (164 atoms): 127 to 995 s each on 16 vCPUs (AMD EPYC, Intel Xeon).", "HSE06 single point, 4 runs (164 atoms): 463 to 758 s each on 16 vCPUs (AMD EPYC)."]}